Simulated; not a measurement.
{"formula": "K2SrNpBr8", "space_group": "P2/m", "property": "band gap", "method": {"name": "HSE06, without phonons or spin–orbit coupling", "program": "dft", "known_error": "We have no test on such magnets, and in our tests on four magnetic dioxides of actinides HSE06 missed the measured gap by 0.3 eV on average."}, "notes": ["The least direct gap is taken within one spin.", "Spin–orbit coupling, which is left out, splits a partly filled f shell, and may change this gap markedly.", "Coordinates of k are in the reciprocal axes of the conventional cell.", "The remaining notes are on the crystal's structure and ground state.", "A partly filled 5f shell has several states in r²SCAN, and a calculation can end in one that is up to 0.1 eV per atom above the lowest, with another gap and another ranking of the magnetic orders.", "The ground state's moments on neptunium are the spins alone, without the orbital moments that spin–orbit coupling brings. The real moments on neptunium, and their order, may be quite different, or they may vanish.", "r²SCAN puts the filled 5f levels of neptunium too high and the empty ones too low, so the real gap may be much wider than r²SCAN's, as it was by 1.5 to 2 eV in our tests of three dioxides.", "r²SCAN+rVV10 can choose the wrong magnetic order, or give one to a crystal that really has none."], "caution": "The crystal's structure or ground state is in some doubt; see the notes after the results.", "structure": {"cell": {"a": 6.614, "b": 9.052, "c": 7.597, "beta": 90.42}, "sites": [["K", "2i", 0, 0.2491, 0], ["Sr", "1g", 0.5, 0, 0.5], ["Np", "1h", 0.5, 0.5, 0.5], ["Br", "2m", 0.2511, 0, 0.1817], ["Br", "2n", 0.2854, 0.5, 0.1896], ["Br", "4o", 0.2541, 0.2767, 0.6305]], "relaxed_in": "r²SCAN+rVV10", "starting_structure": "a calculated one from the Alexandria database"}, "values": {"band_gap_eV": 2.41, "gap_type": "indirect, but nearly direct", "valence_top_at": "zone-boundary point k = (0.5, 0, 0)", "conduction_bottom_at": "zone-boundary point k = (0, 0.5, 0)", "least_direct_gap_eV": 2.42, "least_direct_gap_at": "zone-boundary point k = (0.5, 0, 0)", "band_gap_with_spin_orbit_eV": null}, "ground_state": {"method": "r²SCAN+rVV10", "program": "dft", "energy_above_hull_meV_per_atom": 89, "band_gap_eV": 1.39, "band_gap_with_spin_orbit_eV": 1.36, "magnetic_order": "ferromagnetic", "kind_of_order_is_decided_in_this_method": false}, "notes_on_the_results": {"notes": ["Both edges belong to the majority spin.", "HSE06 with spin–orbit coupling isn't set up here for magnets. The change that the coupling makes in r²SCAN+rVV10 would leave a gap of 2.39 eV, but what it does to this partly filled shell there needn't hold in HSE06.", "The remaining notes are on the crystal's structure and ground state.", "The magnetic order is undecided, since the lowest states are too close to rank with confidence."]}, "run_times": {"this_property": ["HSE06 single point with band energies, 2 runs (12 atoms, 16 k-points, bands at 7 k-points, spin-polarised): 5.1 to 5.9 min each on 16 vCPUs (Intel Xeon).", "PBEsol+U single point, 2 runs (12 atoms, 8 k-points, spin-polarised): 18 s to 1.9 min each on 4 vCPUs (Intel Xeon).", "PBEsol+U search for the lowest filling of the orbitals (12 atoms, 8 k-points, spin-polarised, light settings): 4.5 min on 4 vCPUs (Intel Xeon).", "Together these used 3.4 vCPU-hours."]}}